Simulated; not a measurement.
{"formula": "KLiTe", "space_group": "P4/nmm", "property": "lattice thermal conductivity", "of": {"temperature_K": 600}, "method": {"name": "the phonons' Boltzmann equation with three-phonon, four-phonon and isotope scattering, and wave-like tunnelling between branches, on forces from r²SCAN+rVV10", "program": "The DFT code, phono3py 4.13 and FourPhonon 1.3, with our own scripts for the force constants", "known_error": "In our tests near 300 K, some in PBEsol, crystals that were too anharmonic for this method or had imaginary modes came out at 0.3 to 4 times the measured value."}, "notes": ["Wavevectors q are in the reciprocal axes of the conventional cell.", "The values leave out spin–orbit coupling.", "The remaining notes are on the crystal's structure and ground state.", "The gap in r²SCAN+rVV10 is typically 20 to 30% too narrow, by our tests.", "With spin–orbit coupling a gap in r²SCAN+rVV10 is usually too narrow, so it needn't be nearer the real one than the gap without."], "caution": "Some of these results are doubtful; see the notes after them.", "values": {"conductivity_W_per_m_K": null}, "structure": {"origin_choice": 2, "cell": {"a": 4.806, "c": 7.647}, "sites": [["K", "2c", 0.25, 0.25, 0.3355], ["Li", "2a", 0.75, 0.25, 0], ["Te", "2c", 0.25, 0.25, 0.7999]], "relaxed_in": "r²SCAN+rVV10", "starting_structure": "a measured one from the Crystallography Open Database"}, "ground_state": {"method": "r²SCAN+rVV10", "program": "dft", "energy_above_hull_meV_per_atom": 0, "magnetic_order": "none"}, "notes_on_the_results": {"notes": ["The conductivity isn't settled, since in displacements as large as thermal motion's at 600 K the cubic forces are 33.4% of the harmonic ones, and we trust force constants of the lattice at rest only up to 30%. Its phonons' widths are on average 5.3% of their frequencies. The fitted force constants give no imaginary phonon.", "The solution itself came to 1.26 W/(m K), as a mean over directions. That and the figures below may be far off, and count as no values. In our tests, crystals that were too anharmonic mostly came out at 0.4 to 0.9 times their measured conductivities, but CuI at 4 times. The force constants were fitted to the forces in 108 randomly displaced supercells, with Born charges found by perturbation theory with r²SCAN.", "By direction, the solution came to 1.49 W/(m K) in the plane of a and b, and 0.80 along c.", "The heat capacity is 1.38 MJ/(m³ K). In displacements as large as classical thermal motion's, the cubic forces are 33% of the harmonic ones. The strongest bonds set that figure, which says little of a loosely held atom. Over all the modes, most of which carry little heat, the phonons' widths are on average 5.3% of their frequencies, and would be 2.5% without four-phonon scattering. Four-phonon collisions make 23% of the scattering of those that carry the heat.", "Half of the heat is carried by phonons below 46 cm⁻¹, and nine tenths below 87, in a spectrum that reaches 348 and whose widest gap runs from 141 to 252. Half is carried by free paths of over 9.3 nm, in modes that hold 2.9% of the heat capacity. Half is carried by phonons that are faster than 1.7 km/s, and half by those that live longer than 5.1 ps. These medians follow whichever modes still carry the heat, so more scattering can raise them.", "By frequency, in steps of 20 cm⁻¹ from zero, the shares of the heat are 17, 25, 27, 17, 9 and 3%, with 3% above 120. By branch, counted from the lowest at each wavevector, the first 6 carry 29, 25, 26, 4, 6 and 3%, and the other 12 together 6%.", "These are the 8 modes with the largest shares of the heat on this mesh of 2,025 wavevectors, each with its number of equivalent wavevectors, its frequency, speed and lifetime, and their joint share: branch 3 at q = (1/15, 0, 0), ×4, 17 cm⁻¹, 3.6 km/s, 35 ps, 3.3%; branch 3 at q = (1/15, 0, 1/9), ×8, 22 cm⁻¹, 3.3 km/s, 20 ps, 2.7%; branch 1 at q = (1/15, 0, 0), ×4, 8 cm⁻¹, 1.9 km/s, 92 ps, 2.3%; branch 3 at q = (2/15, 1/15, 1/9), ×16, 40 cm⁻¹, 3.2 km/s, 6.6 ps, 1.3%; branch 2 at q = (0, 0, 1/9), ×2, 9 cm⁻¹, 1.7 km/s, 110 ps, 1.2%; branch 1 at q = (0, 0, 1/9), ×2, 9 cm⁻¹, 1.7 km/s, 110 ps, 1.2%; branch 2 at q = (1/15, 1/15, 1/9), ×8, 18 cm⁻¹, 2.2 km/s, 22 ps, 1.2%; branch 1 at q = (1/15, 0, 1/9), ×8, 13 cm⁻¹, 1.9 km/s, 25 ps, 1.1%. The modes nearest Γ also stand for the longer waves that the mesh misses, so their shares, and those of the lowest frequencies, depend on the mesh. The four-phonon rates are sampled at random, so the lifetime and share of a mode that is scattered mostly that way can be far off.", "It would be 56% higher without four-phonon scattering, 1% higher with one isotope of each element, and 1% lower by relaxation times, which treat every collision as resisting the flow. The rise without four-phonon scattering is more than those collisions' share suggests, partly since it rests on modes with little other scattering, which are sampled coarsely. Tunnelling between modes gives 7% of it, or 0.09 W/(m K), which is left out of the shares of the heat above. Our own correction for the longest sound waves, which phono3py's mesh samples poorly, gives 7% of the conductivity. In grains of 100 nm, whose walls scatter every phonon, it is 1.07 W/(m K), or 85% as much. Of the heat in those grains, tunnelling aside, half is carried below 50 cm⁻¹ and nine tenths below 89, and the lowest three branches carry 77%. With the bulk crystal's tunnelling, the conductivity within such a grain is 1.28 W/(m K) along a, 1.28 along b and 0.65 along c. Tunnelling isn't calculated again for the mean values without four-phonon scattering, with one isotope of each element and in grains, but is held at 0.09 W/(m K).", "By the fitted force constants, the lowest optical mode at Γ is 70 cm⁻¹, moving the atoms mostly perpendicular to c, with 80% of its kinetic energy on Te and 20% on K; and the lowest mode of the waves that double the cell, at Z, is 27 cm⁻¹, moving the atoms mostly perpendicular to c, with 80% of its kinetic energy on Te and 16% on K. Under 40 cm⁻¹ the fit can be off by tens of cm⁻¹, and can hide a weak instability.", "At 600 K its phonons are strongly damped. Heat then also shifts their frequencies, which is left out, and can change the value by a third or more.", "A separate calculation of its harmonic spectrum, by frozen waves, found no imaginary mode at its own wavevectors.", "The remaining notes are on the crystal's structure and ground state.", "Learned potentials relaxed some other structures of this formula and put them higher, and DFT didn't calculate them, so one may still be lower."]}, "run_times": {"this_property": ["Drawing of randomly displaced supercells: 1 s on 4 vCPUs (AMD EPYC).", "r²SCAN+rVV10 single point, 70 runs: from 8 s (30 atoms, 2×2×2 k-mesh) to 17 s (30 atoms, 3×3×3 k-mesh) on 16 vCPUs (AMD EPYC), summing to 12 min.", "r²SCAN+rVV10 single point, 42 runs: from 9 s (18 atoms, 12 k-points) to 22 s (30 atoms, 6 k-points) on 4 vCPUs, summing to 11 min.", "r²SCAN DFPT permittivity and Born charges with their ground state (6 atoms, 75 k-points, further k-points of its own for the field's response): 20 s on 4 vCPUs (Intel Xeon).", "phono3py and FourPhonon, phonon Boltzmann transport with three-phonon scattering and randomly sampled four-phonon processes, after a fit of force constants to given forces (6 atoms, 2,025 three-phonon q-points): 3.5 min on 16 vCPUs (Intel Xeon).", "Together these used 4.8 vCPU-hours."]}}